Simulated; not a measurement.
{"material": "amorphous SiO₂/largely crystalline HfO₂ with an oxide layer of 75% Ra and 25% Ta", "family": "dipole layers between amorphous silica and largely crystalline hafnia", "design": {"dopant": "Ra", "codopant": "Ta", "share": 25}, "added_cations_1e14_per_cm2": {"Ra": 5.44, "Ta": 1.81}, "method": "Learned potentials made this structure. NEP89 quenched the two films, and PET-MAD relaxed them, and then, with every mass set to 25 u, melted the middle of the stack at 5000 K, held it at 3200 K for 4.5 ps, cooled it to 1400 K in 9 ps and then to 100 K, and relaxed it. r²SCAN at 500 eV (PAW, Γ point, dipole correction) then relaxed it for up to 12 steps, towards 0.12 eV/Å. Atoms tagged 0 stayed where the potentials put them, and those tagged 2 moved as one body. The undoped stacks' and crystalline oxides' values were calculated beforehand in the DFT code, with the same PAW files. A threshold shift is the vacuum step of a blank, which is the same stack with a layer of HfO₂, less this stack's.", "check_against_measurements": "This method missed its check: for six elements, differences between mean shifts were 0.32 V off, where 0.25 was allowed and predicting no change gives 0.44. That supports a large change's direction, and not its size. The other quantities are unchecked. No measured shift was compared for Ra.", "limits": "There is no silicon channel, gate metal or fixed charge, and the layer was put at the interface by hand. The potentials have no explicit long-range electrostatics. PET-MAD's energies favour large dipoles more than r²SCAN's do, so it probably exaggerates differences between layers. The slab's free faces can set its gap. The melt's height is fixed by an assumed volume for each oxide, which the added thickness mostly repeats.", "note": "This is one small glass. Its step scatters from glass to glass by 0.6 to 1.2 V, depending on the layer, so only the mean of many is a prediction. A state's shares are as the DFT code divides it among the atoms, and another division would give other shares.", "zero_of_the_shifts": "The blank only adds HfO₂ to HfO₂, which should shift nothing, yet its vacuum step lies 0.26 ± 0.05 V from that of the stack with no layer, for an unknown cause. So the zero of these shifts is unsure by about that much, and those from the blank were mostly more negative than the measured ones.", "threshold_shift_of_all_cells_V": {"mean": -0.951, "standard_error": 0.089, "cells": 128, "mean_from_the_stack_with_no_layer": -0.686}, "r2SCAN": {"vacuum_step_hafnia_less_silica_eV": 0.294, "slab_gap_eV": 3.334, "highest_filled_state_shares": {"O": 0.93, "Si": 0.0, "Hf": 0.05, "Ra": 0.02, "Ta": 0.0}, "lowest_empty_state_shares": {"O": 0.34, "Si": 0.01, "Hf": 0.01, "Ra": 0.02, "Ta": 0.62}, "threshold_shift_V": -1.794, "largest_force_left_eV_per_angstrom": 0.149, "dopants": {"Ra": {"effective_coordination_number": 6.14, "oxygen_bond_angstrom": 2.858, "share_of_its_oxygens_on_Si": 0.39, "share_of_its_oxygens_on_Hf": 0.58}, "Ta": {"effective_coordination_number": 4.33, "oxygen_bond_angstrom": 1.9, "share_of_its_oxygens_on_Si": 0.25, "share_of_its_oxygens_on_Hf": 0.25}}, "Si_O_Si_bridges": 44, "oxygens_on_one_Si": 8, "O_O_bonds": 0}, "structure_from_the_learned_potentials": {"cell_angstrom": [10.5, 10.5, 30.0], "elements": "O Si O O O O Si O O O Si O O O Si O O Si O Si O Si O O O Si O Si Si O Si Si O O O O Si O O O O O Si O O O O O Si Si Si Si O O O O O O O O Si O O Si Si Si O O Si O Si O O Hf O Hf Hf Hf Hf O Hf O Hf Hf O O Hf O Hf O Hf O Hf O O Hf O O O Hf O Hf O O O O O O O O O O Hf O O O O O O O O O O O Hf Hf Hf O Hf O O Hf O O O O Hf O Hf O Hf O O O O Ra Ra O O Ra O O Ta Ta Ra O O O Ra O Ra O O", "tags": "0101000010011010010001010111010000100011110111101101010110111110100100111122112212211212121122221111122122211221212221111222122111121211122221211111111111111111111", "positions_angstrom": [[2.121, 7.28, 5.223], [7.127, 8.746, 9.766], [10.264, 1.556, 7.958], [1.932, 0.776, 15.908], [2.691, 8.242, 7.712], [8.355, 8.876, 6.777], [4.831, 10.38, 6.106], [0.05, 10.174, 5.997], [2.619, 1.6, 11.878], [6.27, 8.581, 8.345], [0.687, 0.964, 6.734], [1.766, 9.403, 11.45], [1.509, 2.674, 9.875], [10.127, 7.461, 5.594], [1.452, 7.776, 11.353], [0.096, 8.623, 8.01], [5.405, 4.219, 6.372], [5.234, 4.644, 9.976], [1.073, 3.748, 7.562], [0.381, 2.865, 8.717], [3.674, 9.359, 5.528], [8.331, 3.789, 10.396], [3.021, 3.514, 5.7], [8.251, 7.53, 9.974], [0.8, 4.905, 5.239], [3.247, 4.036, 14.832], [6.644, 3.629, 16.4], [3.479, 1.023, 15.501], [0.868, 6.426, 5.806], [6.772, 4.127, 10.08], [1.425, 3.586, 5.987], [3.498, 0.993, 8.329], [4.831, 1.484, 5.632], [4.603, 10.494, 7.699], [7.876, 10.199, 10.068], [6.742, 6.724, 6.615], [9.913, 8.779, 6.547], [4.023, 2.496, 7.931], [3.338, 0.484, 9.839], [2.366, 4.265, 11.767], [6.029, 8.602, 10.957], [8.884, 5.134, 11.209], [6.857, 8.356, 6.859], [4.214, 3.334, 10.256], [2.526, 6.898, 12.235], [9.552, 3.612, 9.326], [4.653, 5.61, 11.184], [1.055, 6.288, 7.425], [3.38, 5.506, 12.205], [8.924, 6.791, 11.278], [1.317, 7.613, 8.315], [5.717, 9.505, 12.262], [0.813, 2.128, 5.584], [10.421, 7.345, 11.687], [2.126, 0.716, 7.477], [3.538, 2.451, 14.558], [9.076, 6.166, 14.703], [6.137, 9.443, 5.863], [9.206, 0.36, 12.457], [1.625, 7.274, 9.839], [2.948, 0.046, 11.346], [9.549, 3.906, 15.781], [2.601, 4.72, 19.143], [5.452, 5.758, 6.986], [8.043, 0.658, 11.422], [3.242, 7.932, 6.194], [4.287, 6.706, 6.379], [4.161, 9.91, 12.162], [4.372, 2.923, 6.388], [5.309, 5.519, 8.592], [2.761, 2.946, 10.884], [8.03, 7.247, 12.524], [4.279, 9.994, 21.055], [5.972, 8.57, 20.56], [2.529, 3.48, 22.756], [4.28, 4.894, 23.242], [4.121, 6.09, 19.661], [9.611, 3.35, 20.708], [4.279, 10.141, 23.256], [6.034, 6.006, 22.962], [4.328, 0.728, 19.348], [9.528, 3.476, 22.76], [0.779, 4.892, 23.242], [2.578, 8.832, 20.578], [4.343, 2.093, 20.91], [2.529, 0.754, 22.96], [9.324, 8.726, 20.69], [4.278, 8.767, 24.727], [0.491, 5.839, 15.417], [7.775, 3.519, 24.715], [4.878, 3.278, 17.558], [4.261, 7.469, 21.069], [9.53, 2.225, 24.344], [2.528, 8.728, 22.772], [4.276, 3.522, 24.713], [0.78, 10.14, 23.256], [0.834, 2.295, 20.306], [4.563, 1.42, 16.713], [8.491, 1.168, 17.347], [0.815, 5.756, 19.288], [9.218, 9.751, 18.983], [7.781, 4.892, 23.245], [0.779, 6.326, 24.773], [8.046, 2.12, 20.374], [4.28, 1.083, 24.772], [6.026, 3.482, 22.758], [6.027, 8.729, 22.772], [1.554, 7.423, 15.229], [4.331, 4.652, 21.144], [0.78, 1.082, 24.774], [0.782, 3.52, 24.713], [0.813, 4.765, 21.13], [2.53, 7.473, 24.351], [3.28, 2.405, 18.676], [7.785, 6.326, 24.776], [9.529, 0.749, 22.964], [6.031, 0.754, 22.962], [2.786, 9.994, 18.91], [7.746, 4.546, 21.074], [9.81, 4.322, 18.989], [5.57, 4.577, 18.988], [9.531, 6.004, 22.958], [9.528, 8.725, 22.771], [4.279, 6.327, 24.771], [6.119, 3.336, 20.632], [7.778, 10.139, 23.258], [6.03, 2.23, 24.343], [5.382, 7.336, 18.735], [2.628, 3.239, 20.598], [7.65, 9.989, 21.095], [4.212, 10.25, 14.881], [2.53, 2.23, 24.341], [5.996, 2.049, 18.891], [2.528, 6.006, 22.957], [10.114, 7.217, 19.707], [1.632, 4.266, 14.807], [7.718, 0.618, 19.07], [7.78, 1.081, 24.777], [9.531, 7.472, 24.351], [0.78, 8.767, 24.727], [6.031, 7.475, 24.353], [2.357, 7.239, 19.318], [7.775, 8.766, 24.729], [6.112, 8.679, 13.631], [0.759, 9.545, 21.087], [0.538, 2.33, 17.542], [4.136, 7.935, 16.008], [0.389, 6.081, 17.308], [3.875, 5.078, 13.699], [6.979, 0.841, 15.276], [8.249, 2.298, 11.083], [7.622, 7.495, 20.516], [7.606, 7.538, 14.34], [7.857, 4.448, 15.21], [10.478, 2.446, 13.181], [3.827, 4.457, 16.275], [6.62, 6.192, 15.212], [6.588, 0.395, 12.208], [0.342, 9.151, 16.968], [5.991, 9.969, 18.964], [7.812, 6.162, 18.408], [8.3, 8.734, 15.522], [7.749, 3.399, 13.77]]}, "structure_after_r2SCAN": {"cell_angstrom": [10.5, 10.5, 30.0], "elements": "O Si O O O O Si O O O Si O O O Si O O Si O Si O Si O O O Si O Si Si O Si Si O O O O Si O O O O O Si O O O O O Si Si Si Si O O O O O O O O Si O O Si Si Si O O Si O Si O O Hf O Hf Hf Hf Hf O Hf O Hf Hf O O Hf O Hf O Hf O Hf O O Hf O O O Hf O Hf O O O O O O O O O O Hf O O O O O O O O O O O Hf Hf Hf O Hf O O Hf O O O O Hf O Hf O Hf O O O O Ra Ra O O Ra O O Ta Ta Ra O O O Ra O Ra O O", "tags": "0101000010011010010001010111010000100011110111101101010110111110100100111122112212211212121122221111122122211221212221111222122111121211122221211111111111111111111", "positions_angstrom": [[2.121, 7.28, 5.223], [7.103, 8.856, 9.773], [10.264, 1.556, 7.958], [1.456, 1.419, 15.964], [2.691, 8.242, 7.712], [8.355, 8.876, 6.777], [4.831, 10.38, 6.106], [0.05, 10.174, 5.997], [2.565, 1.699, 11.881], [6.27, 8.581, 8.345], [0.687, 0.964, 6.734], [1.715, 9.509, 11.408], [1.534, 2.682, 9.827], [10.127, 7.461, 5.594], [1.384, 7.893, 11.336], [0.096, 8.623, 8.01], [5.405, 4.219, 6.372], [5.231, 4.674, 10.0], [1.073, 3.748, 7.562], [0.381, 2.865, 8.717], [3.674, 9.359, 5.528], [8.356, 3.879, 10.426], [3.021, 3.514, 5.7], [8.206, 7.634, 9.955], [0.8, 4.905, 5.239], [2.943, 4.426, 14.83], [6.277, 4.19, 16.545], [3.05, 1.524, 15.697], [0.868, 6.426, 5.806], [6.773, 4.179, 10.104], [1.425, 3.586, 5.987], [3.498, 0.993, 8.329], [4.831, 1.484, 5.632], [4.603, 10.494, 7.699], [7.849, 10.312, 10.051], [6.742, 6.724, 6.615], [9.913, 8.779, 6.547], [4.023, 2.496, 7.931], [3.35, 0.522, 9.845], [2.306, 4.393, 11.682], [5.949, 8.777, 10.916], [8.842, 5.276, 11.184], [6.857, 8.356, 6.859], [4.194, 3.381, 10.267], [2.513, 7.052, 12.18], [9.563, 3.653, 9.324], [4.623, 5.682, 11.157], [1.055, 6.288, 7.425], [3.306, 5.624, 12.13], [8.852, 6.931, 11.299], [1.317, 7.613, 8.315], [5.67, 9.705, 12.211], [0.813, 2.128, 5.584], [10.365, 7.465, 11.664], [2.126, 0.716, 7.477], [3.239, 2.843, 14.623], [8.872, 6.381, 14.632], [6.137, 9.443, 5.863], [9.156, 0.401, 12.465], [1.591, 7.321, 9.841], [2.889, 0.157, 11.357], [9.303, 4.365, 16.106], [2.14, 5.536, 19.284], [5.452, 5.758, 6.986], [8.034, 0.778, 11.429], [3.242, 7.932, 6.194], [4.287, 6.706, 6.379], [4.087, 10.042, 12.223], [4.372, 2.923, 6.388], [5.309, 5.519, 8.592], [2.715, 3.03, 10.89], [7.935, 7.481, 12.486], [3.839, 10.802, 21.191], [5.571, 9.34, 20.692], [2.087, 4.33, 22.882], [3.837, 5.744, 23.368], [3.669, 6.923, 19.789], [9.157, 4.225, 20.841], [3.836, 10.991, 23.381], [5.591, 6.856, 23.087], [3.87, 1.489, 19.476], [9.086, 4.326, 22.886], [0.336, 5.741, 23.368], [2.152, 9.634, 20.741], [3.908, 2.909, 21.045], [2.086, 1.604, 23.085], [8.935, 9.591, 20.758], [3.836, 9.617, 24.853], [0.197, 6.189, 15.496], [7.333, 4.369, 24.84], [4.492, 3.946, 17.658], [3.818, 8.272, 21.228], [9.088, 3.075, 24.47], [2.086, 9.578, 22.898], [3.833, 4.372, 24.838], [0.338, 10.99, 23.381], [0.409, 3.156, 20.567], [4.067, 2.017, 16.918], [7.806, 1.748, 17.336], [0.353, 6.546, 19.372], [9.012, 10.821, 19.187], [7.339, 5.742, 23.371], [0.336, 7.176, 24.898], [7.654, 2.98, 20.383], [3.837, 1.933, 24.898], [5.584, 4.332, 22.884], [5.584, 9.579, 22.898], [1.169, 7.744, 15.01], [3.905, 5.483, 21.264], [0.337, 1.932, 24.899], [0.34, 4.37, 24.838], [0.296, 5.691, 21.259], [2.087, 8.323, 24.477], [2.833, 3.194, 18.812], [7.342, 7.176, 24.901], [9.086, 1.599, 23.09], [5.589, 1.604, 23.087], [2.26, 10.835, 19.1], [7.281, 5.376, 21.187], [9.387, 5.12, 19.089], [5.062, 5.319, 19.054], [9.088, 6.854, 23.083], [9.085, 9.575, 22.896], [3.837, 7.177, 24.897], [5.66, 4.152, 20.741], [7.335, 10.989, 23.383], [5.587, 3.08, 24.468], [5.04, 8.088, 18.981], [2.22, 4.058, 20.714], [7.242, 10.816, 21.203], [3.729, 10.697, 15.12], [2.088, 3.08, 24.467], [5.542, 2.813, 19.053], [2.086, 6.856, 23.082], [9.698, 8.151, 19.555], [1.346, 4.689, 14.691], [7.254, 1.398, 19.166], [7.337, 1.93, 24.903], [9.088, 8.322, 24.477], [0.337, 9.617, 24.853], [5.589, 8.325, 24.479], [1.909, 8.061, 19.461], [7.332, 9.616, 24.854], [5.986, 8.946, 13.62], [0.346, 10.344, 21.26], [0.027, 2.669, 17.972], [3.718, 8.074, 15.161], [0.16, 6.744, 17.339], [3.735, 5.312, 13.66], [6.401, 1.197, 15.307], [8.275, 2.41, 11.129], [7.265, 8.348, 20.618], [7.532, 7.843, 14.341], [7.64, 4.77, 15.374], [10.383, 2.347, 13.774], [3.463, 5.021, 16.234], [6.463, 6.592, 15.248], [6.52, 0.594, 12.123], [0.22, 9.509, 17.294], [5.543, 10.747, 19.136], [7.34, 6.859, 18.521], [8.2, 9.065, 15.488], [7.597, 3.528, 14.072]]}, "run_times": ["melt and quench of 2 cells with the learned potential PET-MAD, 64 runs (163 atoms): 2,093 to 5,482 s each on 4 vCPUs (AMD EPYC, Intel Xeon).", "r²SCAN relaxation, 128 runs (163 atoms): 359 to 2,235 s each on 16 vCPUs (AMD EPYC, Intel Xeon).", "HSE06 single point, 4 runs (163 atoms): 521 to 1,198 s each on 16 vCPUs (AMD EPYC, Intel Xeon)."]}